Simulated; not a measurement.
{"title": "an adsorbed WCl taking Cl from the terrace, and leaving as WCl₂, on W(110) with 4 Cl on the cell's terrace", "sort": "a metal adatom's uptake of a ligand, and its desorption", "process": "chemical etching, by neutral molecules or atoms in a vacuum, with no ions, light or solvent", "equation": "*WCl + *Cl → WCl₂(g)", "notation": "A star marks an atom or group that is bound to the metal, and (g) one molecule in the gas. The adatom is written with every ligand that touches it, whether or not that also touches the terrace.", "surface": "W(110), with one W adatom as *WCl, and 4 further Cl on the terrace in each cell (3.5 per nm²). A learned potential relaxed 240 arrangements, and DFT 3 of the lowest that have just those ligands on the adatom, a further Cl near it and a whole terrace. The lowest that kept those ligands and the terrace in DFT is used, and another form may be lower.", "series": [{"series": "A metal's adatom takes a ligand from the terrace and desorbs (the element that it takes: Cl; the atoms of that element that it already has: 1; its other ligands, which are O atoms: 0; the atoms of that element on the cell's terrace: 4)", "what_changes": "the metal and its face", "here": "W on W(110)"}, {"series": "A metal's adatom takes a ligand from the terrace and desorbs (the metal and its face: W on W(110); the atoms of that element that it already has: 1; its other ligands, which are O atoms: 0; the atoms of that element on the cell's terrace: 4)", "what_changes": "the element that it takes", "here": "Cl"}, {"series": "A metal's adatom takes a ligand from the terrace and desorbs (the metal and its face: W on W(110); the element that it takes: Cl; its other ligands, which are O atoms: 0; the atoms of that element on the cell's terrace: 4)", "what_changes": "the atoms of that element that it already has", "here": 1}, {"series": "A metal's adatom takes a ligand from the terrace and desorbs (the metal and its face: W on W(110); the element that it takes: Cl; the atoms of that element that it already has: 1; the atoms of that element on the cell's terrace: 4)", "what_changes": "its other ligands, which are O atoms", "here": 0}, {"series": "A metal's adatom takes a ligand from the terrace and desorbs (the metal and its face: W on W(110); the element that it takes: Cl; the atoms of that element that it already has: 1; its other ligands, which are O atoms: 0)", "what_changes": "the atoms of that element on the cell's terrace", "here": 4}], "method": {"slab": "The slab was cut from the bulk crystal, with 4 atomic layers. The lowest 2 are held at the bulk's places. For this record DFT relaxed all but the 32 held atoms of the slab's 70 (W₆₅Cl₅), in a periodic cell of 10.95 by 10.95 Å at 109° (1.13 nm²) that is 22.5 Å high.", "dft": "Plane-wave PAW DFT, with a cutoff of 510 eV (around which the plane waves fade out), a 3×3 mesh of k-points centred on Γ, Gaussian smearing of 0.2 eV and a dipole correction. Each gas is one molecule in a box, at the same cutoff. Structures were converged on r²SCAN+rVV10's own forces, to 0.03 eV/Å unless a doubt says otherwise, by our optimiser, in which a learned potential only chooses the next point. Each energy is then a single point with a search for lower electronic states, magnetic ones included. The values in rev-vdW-DF2 and RPBE are such single points on r²SCAN+rVV10's structures, and not those methods' own minima or saddles. RPBE has no dispersion term, so can put a state that dispersion binds, as it does a large adsorbed molecule, far too high.", "search": "Paths were searched with the potential PET-MAD (PET-MAD-S 1.6, learned from r²SCAN without spin), with D3(BJ) added. From 6 choices of reacting atoms it relaxed 386 poses with the bonds half made, tried to climb from 18 of them to saddles, and drove the bonds from 40 other starts, and found 52 paths, repeats included. The choices were of these sorts: with Cl pulled along the terrace; with Cl pulled off the terrace. 8 of the lowest paths were then tried in DFT. The record gives the lowest, preferring those without side reactions. Each saddle has a negative curvature in DFT, and was followed down on both sides. A lower path, or another reaction altogether, may exist. Beside those counts, a second search from 53 new starts, with another learned potential, offered DFT two further paths. A further search with the first potential set a terrace's Cl down all around the group, and pulled it in from 8 places where it came to rest. That gave no path, or none that looked clearly better, for DFT to follow. The path leaves out a move of over 1 Å on the terrace. So a learned potential tried 259 hops, turns and uptakes, in search of a whole route, with any minima that the terrace's symmetry or an exchange of like atoms relates taken as one. DFT sized 1 route, by a few steps of relaxation at new minima, and across the proposed modes of new saddles.", "zero_point_terms": "They are harmonic, from the vibrations of 10 atoms at and around the reacting bonds, with all the others held.", "warnings": "The optimiser's points go through the program's interface for dynamics, which can warn of a trajectory's energy whenever the search jumps to an unrelated structure. A real change of electronic state at a given structure shows against its single point, and is then listed as a doubt."}, "known_errors": ["This sort of step hasn't been checked against measurements. In a related check of 14 measured bonds of H, O, Cl and I atoms to metals, r²SCAN+rVV10 overbound by a mean 12% (28% in the four with a halogen), where RPBE erred by 5%.", "In 25 such steps whose site and path were searched again, from other seeds and harder, the barrier moved by a mean 0.09 eV (16%). It fell by 0.1 to 0.2 eV in four, and rose by 0.1 to 0.5 eV in six. ", "Energies are electronic ones, extrapolated to no smearing, with no zero-point, thermal or entropy terms and no spin–orbit coupling. They hold for this slab and coverage, and the slab's size wasn't varied for this case.", "The adatom stands for one that a step edge, an ion or earlier etching has supplied, and the cost of making it isn't included. Real metals often etch through a thicker reacted layer, or as dimers and trimers, which weren't calculated."], "doubts": ["The leaving molecule has an open shell, for which semilocal DFT without spin–orbit coupling is less sure. That bears only on the energies to the gas."], "reacting_bonds": {"mechanism_searched": "The adatom binds one more Cl, which may also stay bound to the terrace. The path ends at the adsorbed WCl₂, if that has a minimum, and the desorption is then given only as an energy.", "bonds_to_form": ["W65–Cl67"], "bonds_free_to_break_or_stay": ["W53–Cl67", "W58–Cl67"]}, "outcome": "Two saddles were found on the path. The step's largest rise is from the surface before the step to the products apart. At the path's end the new ligand is on 1 terrace atom.", "values": [{"quantity": "barrier", "definition": "The energy of saddle 2 less that of the surface before the step. It's the path's largest rise from a minimum to a later saddle.", "eV": {"r²SCAN+rVV10": 0.74, "rev-vdW-DF2": 0.61, "RPBE": 0.87}, "agreement": "The slab's 2 methods with dispersion span 0.13 eV, or 18% of r²SCAN+rVV10's value.", "zero_point_term_to_add_eV": {"r²SCAN+rVV10": -0.02}}, {"quantity": "reverse barrier", "definition": "The energy of saddle 2 less that of the path's end. It's the largest such rise on the way back from the path's end, from a minimum that has the new bond, and before any clearly lower one that lacks it.", "eV": {"r²SCAN+rVV10": 0.73, "rev-vdW-DF2": 0.69, "RPBE": 0.82}, "agreement": "The slab's 2 methods with dispersion span 0.04 eV, or 5% of r²SCAN+rVV10's value.", "zero_point_term_to_add_eV": {"r²SCAN+rVV10": -0.02}}, {"quantity": "largest rise", "definition": "Each method's own largest rise from one state to a later one, between the reactants and the products, among the states that it calculated. In r²SCAN+rVV10 it's from the surface before the step to the products apart.", "eV": {"r²SCAN+rVV10": 6.99, "rev-vdW-DF2": 7.07, "RPBE": 5.53}, "agreement": "The slab's 2 methods with dispersion span 0.08 eV, or 1% of r²SCAN+rVV10's value.", "zero_point_term_to_add_eV": {"r²SCAN+rVV10": -0.04}}, {"quantity": "reaction energy", "definition": "The energy of the products apart less that of the surface before the step. It's negative where the step releases energy. The surface after is the lowest of 3 relaxed forms.", "eV": {"r²SCAN+rVV10": 6.99, "rev-vdW-DF2": 6.99, "RPBE": 5.53}, "agreement": "The slab's 2 methods with dispersion agree on the sign, and span 0.00 eV, or 0% of r²SCAN+rVV10's value. RPBE, without dispersion, has the same sign as r²SCAN+rVV10.", "zero_point_term_to_add_eV": {"r²SCAN+rVV10": -0.04}}, {"quantity": "reaction energy before anything leaves", "definition": "The energy of the path's end less that of the surface before the step. The path's end may not be the adsorbed product's lowest form.", "eV": {"r²SCAN+rVV10": 0.01, "rev-vdW-DF2": -0.08, "RPBE": 0.05}, "agreement": "The slab's 2 methods with dispersion lie on both sides of zero, and span 0.09 eV.", "zero_point_term_to_add_eV": {"r²SCAN+rVV10": 0.01}}, {"quantity": "desorption energy of what leaves", "definition": "The energy of the products apart less that of the path's end. It includes the surface's relaxation afterwards, and no barrier to it was searched for. The path's end may not be the adsorbed product's lowest form.", "eV": {"r²SCAN+rVV10": 6.98, "rev-vdW-DF2": 7.07, "RPBE": 5.48}, "agreement": "The slab's 2 methods with dispersion agree on the sign, and span 0.09 eV, or 1% of r²SCAN+rVV10's value. RPBE, without dispersion, has the same sign as r²SCAN+rVV10.", "zero_point_term_to_add_eV": {"r²SCAN+rVV10": -0.05}}], "rate_constants": {"about": "log₁₀ of rates in s⁻¹ over one saddle at one site, by harmonic transition-state theory. Each takes its method's energies, and r²SCAN+rVV10's quantum vibrations of the atoms that the zero-point terms cover, with those under 50 cm⁻¹ raised to that. The spread is that of the methods with dispersion. It isn't the whole error, since tunnelling, other paths, anharmonic motion and the other atoms' entropy are left out. None is given where a barrier is too low for the theory, or from a molecule that the method binds by under 3kT. They haven't been checked against measurements, and aren't rates of growth or etching.", "tables": [{"of": "From the surface before the step over saddle 2. The products lie above this saddle, so the whole step can be far slower.", "rates": [{"celsius": 25, "log10_per_second": {"r²SCAN+rVV10": 0.2, "rev-vdW-DF2": 2.5, "RPBE": -1.9}, "spread_in_decades": 2.3}, {"celsius": 250, "log10_per_second": {"r²SCAN+rVV10": 5.6, "rev-vdW-DF2": 6.9, "RPBE": 4.4}, "spread_in_decades": 1.3}, {"celsius": 600, "log10_per_second": {"r²SCAN+rVV10": 8.4, "rev-vdW-DF2": 9.2, "RPBE": 7.7}, "spread_in_decades": 0.8}]}, {"of": "Backwards from the path's end over saddle 2.", "rates": [{"celsius": 25, "log10_per_second": {"r²SCAN+rVV10": 0.9, "rev-vdW-DF2": 1.6, "RPBE": -0.7}, "spread_in_decades": 0.7}, {"celsius": 250, "log10_per_second": {"r²SCAN+rVV10": 6.1, "rev-vdW-DF2": 6.5, "RPBE": 5.2}, "spread_in_decades": 0.4}, {"celsius": 600, "log10_per_second": {"r²SCAN+rVV10": 8.9, "rev-vdW-DF2": 9.2, "RPBE": 8.4}, "spread_in_decades": 0.3}]}]}, "notes": ["Where two minima follow each other on the path, the saddle between them wasn't located. They can differ in conformation or in bonding.", "In the surface after the step the other adsorbed Cl atoms are in the lowest arrangement that was relaxed for this record, so the energies to the gas include their rearranging.", "A separate search found no form of the adsorbed product that lies more than 0.05 eV below the path's end in r²SCAN+rVV10."], "states": {"about": "All of these are r²SCAN+rVV10's, unless a key names another method. An atom's number is its place in the cell, and a bonded neighbour is any atom within about 1.3 times the sum of the covalent radii, which at a saddle can be a mere contact. Energies count from the surface before the step, with any arriving gas far away. An imaginary wavenumber is from DFT's curvature along a direction that the optimiser's model gave, so its size is a lower limit. Atoms' moments are Hirshfeld's. Where a molecule has no bound empty level, its LUMO is a state of its box. A d band's centre is taken from 10 eV below the Fermi level to 5 eV above. The dipole is the whole cell's, and is positive where its positive end is on top.", "in_order": [{"state": "the surface before the step", "is": "a minimum", "energy_eV": 0.0, "lengths_Å": {"W65–Cl67": 4.79, "W53–Cl67": 2.53, "W58–Cl67": 2.63}, "bonded_neighbours_Å": {"W53": "Cl67 2.53, 10 W at 2.68 to 3.19", "W58": "Cl70 2.59, Cl67 2.63, 10 W at 2.66 to 3.22", "W65": "Cl66 2.29, W50 2.50, W61 2.51, W49 2.76, W62 2.79", "Cl67": "W54 2.49, W53 2.53, W58 2.63"}, "bader_charges_e": {"W53": 0.16, "W58": 0.21, "W65": 0.35, "Cl67": -0.61}, "work_function_eV": 5.05, "d_band_centres_from_the_fermi_level_eV": {"W53": -0.42, "W58": -0.43, "W65": 0.26}, "dipole_e_Å": 0.02}, {"state": "the path's start", "is": "a minimum", "energy_eV": 0.0, "lengths_Å": {"W65–Cl67": 4.8, "W53–Cl67": 2.53, "W58–Cl67": 2.63}}, {"state": "saddle 1", "is": "a saddle", "energy_eV": 0.17, "lengths_Å": {"W65–Cl67": 3.96, "W53–Cl67": 2.46, "W58–Cl67": 3.58}, "angles_deg": {"W53–Cl67–W65": 102, "W58–Cl67–W65": 131}, "imaginary_wavenumber_per_cm": 49, "bonded_neighbours_Å": {"W53": "Cl67 2.46, 10 W at 2.67 to 3.21", "W58": "Cl70 2.57, 10 W at 2.63 to 3.21", "W65": "Cl66 2.29, W50 2.50, W61 2.51, W62 2.73, W49 2.81", "Cl67": "W53 2.46, W54 2.54"}, "bader_charges_e": {"W53": 0.24, "W58": 0.11, "W65": 0.37, "Cl67": -0.61}, "work_function_eV": 5.1, "dipole_e_Å": -0.01}, {"state": "intermediate 1", "is": "a minimum", "energy_eV": 0.11, "lengths_Å": {"W65–Cl67": 3.61, "W53–Cl67": 2.43, "W58–Cl67": 3.93}, "other_bonds_since_the_reactants": "W49–Cl67 formed"}, {"state": "intermediate 2", "is": "a minimum", "energy_eV": 0.49, "lengths_Å": {"W65–Cl67": 3.63, "W53–Cl67": 2.44, "W58–Cl67": 3.91}, "other_bonds_since_the_reactants": "W49–Cl67 and W62–Cl66 formed"}, {"state": "saddle 2", "is": "a saddle", "energy_eV": 0.74, "lengths_Å": {"W65–Cl67": 2.8, "W53–Cl67": 2.66, "W58–Cl67": 4.27}, "angles_deg": {"W53–Cl67–W65": 121, "W58–Cl67–W65": 133}, "imaginary_wavenumber_per_cm": 64, "bonded_neighbours_Å": {"W53": "Cl67 2.66, 10 W at 2.67 to 3.20", "W58": "Cl70 2.60, 10 W at 2.64 to 3.20", "W65": "Cl66 2.35, Cl67 2.80, W50 2.46, W61 2.58, W49 2.70, W62 3.05", "Cl67": "W49 2.62, W53 2.66, W54 2.77, W65 2.80"}, "bader_charges_e": {"W53": 0.14, "W58": 0.11, "W65": 0.31, "Cl67": -0.66}, "work_function_eV": 4.3, "dipole_e_Å": 0.49, "other_bonds_since_the_reactants": "W49–Cl67 and W62–Cl66 formed"}, {"state": "the path's end", "is": "a minimum", "energy_eV": 0.01, "lengths_Å": {"W65–Cl67": 2.34, "W53–Cl67": 3.81, "W58–Cl67": 5.87}, "bonded_neighbours_Å": {"W53": "10 W at 2.65 to 3.16", "W58": "Cl70 2.59, 10 W at 2.65 to 3.19", "W65": "Cl66 2.31, Cl67 2.34, W61 2.53, W50 2.53, W49 2.88, W62 2.93", "Cl67": "W65 2.34, W49 2.60"}, "bader_charges_e": {"W53": 0.01, "W58": 0.1, "W65": 0.52, "Cl67": -0.61}, "work_function_eV": 4.41, "dipole_e_Å": 0.42, "other_bonds_since_the_reactants": "W49–Cl67 and W62–Cl66 formed, and W54–Cl67 parted"}, {"state": "the surface after the step", "is": "a minimum", "bonded_neighbours_Å": {"W53": "Cl70 2.47, 10 W at 2.63 to 3.20", "W58": "10 W at 2.66 to 3.20"}, "bader_charges_e": {"W53": 0.16, "W58": -0.05}, "work_function_eV": 4.6, "dipole_e_Å": 0.3}, {"state": "the leaving gas", "is": "a molecule of WCl₂", "lengths_Å": {"W65–Cl67": 2.25}, "bonded_neighbours_Å": {"W65": "Cl67 2.25, Cl66 2.25", "Cl67": "W65 2.25"}, "bader_charges_e": {"W65": 1.13, "Cl67": -0.57}, "moments_muB": {"molecule": 4.0, "W65": 3.74, "Cl66": 0.13, "Cl67": 0.13}, "homo_lumo_gap_eV": {"r²SCAN+rVV10": 1.01}}]}, "structures": {"about": "Positions in Å of the reacting groups and the atoms that hold them, with the vacuum along +z. The minima and saddles are r²SCAN+rVV10's. The slab is periodic in its plane, so two bonded atoms may be printed a cell apart.", "the path's start": "W49 3.57 5.18 12.74; W50 2.77 7.78 12.61; W53 6.33 5.17 12.66; W54 5.44 7.79 12.65; W58 -2.67 7.68 12.74; W61 0.89 5.11 12.62; W62 0.10 7.66 12.75; W65 1.86 6.44 14.52; Cl66 1.86 6.50 16.81; Cl67 6.64 6.78 14.58", "saddle 1": "W49 3.55 5.18 12.75; W50 2.76 7.78 12.60; W53 6.35 5.16 12.69; W54 5.45 7.76 12.68; W58 -2.67 7.72 12.64; W61 0.88 5.12 12.61; W62 0.09 7.68 12.74; W65 1.80 6.48 14.51; Cl66 1.77 6.56 16.80; Cl67 5.74 6.34 14.76", "saddle 2": "W49 3.61 5.13 12.68; W50 2.73 7.80 12.59; W53 6.33 5.15 12.68; W54 5.44 7.75 12.65; W58 -2.69 7.70 12.66; W61 0.93 5.16 12.67; W62 0.06 7.70 12.75; W65 2.16 6.44 14.55; Cl66 0.24 7.46 15.43; Cl67 4.93 6.03 14.75", "the path's end": "W49 3.66 5.16 12.75; W50 2.75 7.75 12.66; W53 6.34 5.19 12.61; W54 5.47 7.74 12.62; W58 -2.71 7.71 12.67; W61 0.91 5.15 12.66; W62 0.05 7.71 12.73; W65 1.87 6.42 14.62; Cl66 0.09 7.68 15.40; Cl67 3.69 5.14 15.35"}, "run_times": ["search for an adatom's site with the learned potential PET-MAD and D3(BJ), 2 runs (70 atoms): 273 to 511 s each on 16 vCPUs (AMD EPYC).", "r²SCAN+rVV10 relaxation, with the learned potential PET-MAD choosing the steps, 10 runs (67 to 70 atoms): 144 to 423 s each on 16 vCPUs (AMD EPYC, Intel Xeon).", "r²SCAN+rVV10 single point, with a search for lower electronic states, 16 runs (67 to 70 atoms): 447 to 1,034 s each on 16 vCPUs (AMD EPYC, Intel Xeon).", "r²SCAN+rVV10 relaxations of a molecule in the DFT code, from several shapes and spins (3 atoms): 1,787 s on 8 vCPUs (AMD EPYC).", "starts for a second search with the learned potential PET-MAD and D3(BJ), 2 runs (70 atoms): 180 to 233 s each on 8 vCPUs (AMD EPYC).", "searches for saddles and their ends with a learned potential, and not DFT, 7 runs (70 atoms): 70 to 129 s each on one shared H100.", "single points on a second search's paths with the learned potential PET-MAD and D3(BJ), 2 runs (70 atoms): 38 to 49 s each on 4 vCPUs (AMD EPYC).", "search for the step's paths with the learned potential PET-MAD and D3(BJ), 2 runs (70 atoms): 1,180 to 1,619 s each on 16 vCPUs (AMD EPYC, Intel Xeon).", "r²SCAN+rVV10 search for saddles and their ends in the DFT code, with the learned potential PET-MAD choosing the steps (70 atoms): 6,514 s on 16 vCPUs (Intel Xeon).", "relaxations with the learned potential PET-MAD and D3(BJ) (67 atoms): 184 s on 8 vCPUs (Intel Xeon).", "r²SCAN+rVV10 relaxation of a molecule in the DFT code, with the learned potential PET-MAD choosing the steps, 2 runs (3 atoms): 76 to 122 s each on 8 vCPUs (Intel Xeon).", "r²SCAN+rVV10 single point of a molecule in the DFT code, with a search for lower electronic states, 2 runs (3 atoms): 46 to 59 s each on 8 vCPUs (AMD EPYC, Intel Xeon).", "rev-vdW-DF2 single point of a molecule in the DFT code, with a search for lower electronic states (3 atoms): 32 s on 8 vCPUs (AMD EPYC).", "RPBE single point of a molecule in the DFT code, with a search for lower electronic states (3 atoms): 21 s on 8 vCPUs (AMD EPYC).", "rev-vdW-DF2 single point, with a search for lower electronic states, 2 runs (70 atoms): 310 to 313 s each on 16 vCPUs (AMD EPYC, Intel Xeon).", "RPBE single point, with a search for lower electronic states, 2 runs (70 atoms): 265 to 318 s each on 16 vCPUs (AMD EPYC).", "rev-vdW-DF2 single points on 4 structures in the DFT code, with a search for lower electronic states (70 atoms): 1,314 s on 16 vCPUs (AMD EPYC).", "RPBE single points on 4 structures in the DFT code, with a search for lower electronic states (70 atoms): 912 s on 16 vCPUs (AMD EPYC).", "r²SCAN+rVV10 force constants by finite differences in the DFT code, 5 runs (67 to 70 atoms): 876 to 2,132 s each on 16 vCPUs (AMD EPYC).", "r²SCAN+rVV10 force constants by finite differences in the DFT code (3 atoms): 146 s on 8 vCPUs (AMD EPYC).", "search for paths from an adatom's other sides with the learned potential PET-MAD and D3(BJ) (70 atoms): 1,249 s on 16 vCPUs (AMD EPYC).", "relaxations with a learned potential, and not DFT (70 atoms): 1 s on one shared H100.", "r²SCAN+rVV10 rough relaxation of a proposed saddle across its mode in the DFT code, with the learned potential PET-MAD choosing the steps, 2 runs (70 atoms): 134 to 144 s each on 16 vCPUs (AMD EPYC 9755).", "r²SCAN+rVV10 rough relaxation of a proposed minimum in the DFT code, with the learned potential PET-MAD choosing the steps (70 atoms): 151 s on 16 vCPUs (AMD EPYC 9755)."]}